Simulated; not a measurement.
{"title": "Hydrogen abstraction by a radical, on α-cristobalite SiO₂(101) with 4.9 single silanols per nm²: first SiH₃(NiPr₂) binds at O–H and loses NiPr₂ as HNiPr₂; and in this step the radical NH₂ takes a hydrogen from the grafted group's central atom", "sort": "hydrogen abstraction by a radical", "process": "Steps of this sort occur in a plasma's half-cycle of atomic layer deposition. These molecules and this surface are one of many combinations that were calculated for comparison, and need not be a working process.", "equation": "O–SiH₃* + NH₂ → O–SiH₂* + NH₃", "notation": "A star marks what is bound to the surface. The atoms before a grafted atom count the surface's hydrogens that its ligands have taken, and it may be bonded to more. NiPr₂ is diisopropylamido.", "surface": "α-cristobalite SiO₂(101) with 4.9 single silanols per nm², carrying the product of O–H* + SiH₃(NiPr₂) → O–SiH₃* + HNiPr₂. Its Si atom is bonded to one O of the face's own", "molecules": ["SiH₃(NiPr₂), (diisopropylamino)silane (DIPAS)", "NH₂, amino radical"], "series": [{"series": "on several surfaces: first SiH₃(NiPr₂) binds at X–H and loses NiPr₂ as HNiPr₂; and in this step the radical NH₂ takes a hydrogen from the grafted group's central atom", "what_changes": "the surface", "here": "α-cristobalite SiO₂(101) with 4.9 single silanols per nm²"}, {"series": "on α-cristobalite SiO₂(101) with 4.9 single silanols per nm²: first SiH₃(NiPr₂) binds at O–H and loses NiPr₂ as HNiPr₂; and in this step the radical R takes a hydrogen from the grafted group's central atom", "what_changes": "the radical R", "here": "NH₂"}], "method": {"slab": "The slab was cut from the bulk crystal, with two sheets of tetrahedra. Its lowest layers are held at the bulk's places, and their cut bonds are capped with H. Its top was annealed with the learned potential PET-MAD-S 1.6, and r²SCAN+rVV10 then chose among several forms. The cell has r²SCAN+rVV10's own lattice constants. For this record DFT relaxed all but the 40 held atoms of the slab's 115 (Si₃₃H₁₈O₆₄), in a periodic cell of 12.86 by 12.86 Å at 99° (1.63 nm²) that is 25 Å high. Any DFT that went into making the slab beforehand, as for its lattice constants, was done in our DFT code, another plane-wave PAW code.", "dft": "Plane-wave PAW DFT in VASP 6.6.1, with a cutoff of 500 eV, the Γ point alone, Gaussian smearing of 0.01 eV and a dipole correction. Each gas is one molecule in a box, at the same cutoff. The PAW datasets are VASP's H_GW, N_GW_new, O_GW_new and Si, whose projectors are applied in real space on slabs. Structures were converged on r²SCAN+rVV10's own forces, to 0.03 eV/Å unless a doubt says otherwise, by our optimiser, in which a learned potential only chooses the next point. Each energy is then a single point from a fresh start, with its total moment held at a whole number. Where a closed shell on a slab had orbitals that polarise easily, or a narrow gap, a start with opposed moments was tried too, and a triplet if that won, if the gap was narrow or, in r²SCAN+rVV10, if one atom had filled and empty levels close together. A molecule with a small gap was tried at other total moments. Other methods began from r²SCAN+rVV10's moments, and on a slab kept an open shell's total. The lowest state is given, and that search can miss a lower one. The values in HSE06-D3(BJ), rev-vdW-DF2 and RPBE are such single points on r²SCAN+rVV10's structures, and not those methods' own minima or saddles. RPBE has no dispersion term, so can put a state that dispersion binds, as it does a large adsorbed molecule, far too high. Short launches in RPBE start each run, seed its spins, and print the charges of r²SCAN+rVV10's orbitals, which they then hold still. Their energies and forces, of which VASP can warn, aren't used.", "search": "The radical was set down by rule at the 2 most open sites, and the path was sought in DFT from there, with no wider search. Each saddle has a negative curvature in DFT, and was followed down on both sides. Another path, or another reaction altogether, may exist.", "clusters": "A value “on a cluster” is the slab's in HSE06-D3(BJ), plus the named method's less HSE06-D3(BJ)'s on H6NOSi, which is cut from each structure around the reacting atoms, with H on its 1 cut bonds. A gas is its own cluster. Those runs are PySCF's, all-electron and scalar-relativistic (X2C), with density fitting and no counterpoise correction. The functionals are in x2c-TZVPPall with added diffuse functions, and the VV10 and rVV10 terms are evaluated on densities that were converged without them. CCSD(T) is on restricted Hartree–Fock orbitals in x2c-TZVPPall, with a frozen core, and without the empty natural orbitals that MP2 and HSE06 hardly fill. MP2 adds those orbitals and the step to x2c-QZVPPall with diffuse functions, without extrapolating. Whatever the cluster leaves out, such as most of a molecule's binding by dispersion, stays the hybrid's. As a test of the cut, the change from r²SCAN+rVV10 to HSE06-D3(BJ) in the barrier differs by 0.02 eV between cluster and slab, or 9% of that value. In six other cases, ωB97M-V's values on a cluster lay a mean 0.07 eV (6%) from its values on the whole slab in our DFT code, mostly binding more, and 0.19 eV (25%) for one adsorption.", "zero_point_terms": "They are harmonic, from the vibrations of 8 atoms at and around the reacting bonds, with all the others held. Each is for r²SCAN+rVV10's own states, and needn't suit a method whose value is between others. DFT's are from central differences of 0.03 Å, which soften the turning of an X–H, so that a free H₂'s or HF's reads up to about 200i cm⁻¹. "}, "known_errors": ["This sort of step hasn't been checked against measurements. Where 17 of our saddles' energies from the gas were set against experiments, mostly for small molecules on silicon and metals, r²SCAN+rVV10 was off by 0.38 eV on average (70% of their mean size), and too low in 16. On the same structures the error was 0.30 eV (55%) in rev-vdW-DF2, 0.28 eV (51%) in RPBE. These checks, and any counts of repeated searches, are from calculations in our DFT code, another code. On our DFT code's structures for 81 cases, VASP's barriers and energies differed from that code's by a mean 0.016 eV in r²SCAN+rVV10 (1.4% of their mean size), by 0.009 eV or less in HSE06-D3(BJ) and RPBE (under 1%), and by 0.031 eV in rev-vdW-DF2 (3%). In the 38 quickest of 64 cases that were repeated whole, r²SCAN+rVV10's values differed by a median 0.013 eV (1%). But three of those searches ended with another path or site, and had values up to fourfold, or 1.5 eV, apart.", "In our DFT code, a finer k-mesh moved barriers and reaction energies by under 0.01 eV on average (under 1%), and by 0.17 eV at most.", "Energies are electronic ones, extrapolated to no smearing, with no zero-point, thermal or entropy terms and no spin–orbit coupling. They hold for this slab and coverage, and the slab's size wasn't varied for this case."], "doubts": ["Some of these results are doubtful; see the notes after them."], "reacting_bonds": {"site_and_mechanism": "from a SiH₃ bonded to one O", "bonds_to_form": ["N116–H114"], "bonds_to_break": ["Si112–H114"]}, "outcome": "One saddle was found on the path. The path's largest rise is from the path's end to the products apart.", "values": [{"quantity": "barrier", "definition": "The energy of the saddle less that of the path's start.", "eV": {"r²SCAN+rVV10": 0.22, "CCSD(T) on a cluster": 0.43, "HSE06-D3(BJ)": 0.22, "rev-vdW-DF2": 0.07, "RPBE": 0.12, "ωB97M-V on a cluster": 0.37}, "agreement": "The slab's 3 methods with dispersion span 0.15 eV, or 68% of r²SCAN+rVV10's value.", "zero_point_term_to_add_eV": {"r²SCAN+rVV10": -0.01}}, {"quantity": "saddle's energy from the gas", "definition": "The energy of the saddle less that of the reactants apart. It's negative where the saddle lies below the gas's level.", "eV": {"r²SCAN+rVV10": -0.26, "CCSD(T) on a cluster": -0.03, "HSE06-D3(BJ)": -0.25, "rev-vdW-DF2": -0.39, "RPBE": -0.09, "ωB97M-V on a cluster": -0.09}, "agreement": "The slab's 3 methods with dispersion agree on the sign, and span 0.14 eV, or 54% of r²SCAN+rVV10's value. RPBE, without dispersion, has the same sign as r²SCAN+rVV10.", "zero_point_term_to_add_eV": {"r²SCAN+rVV10": 0.07}}, {"quantity": "reverse barrier", "definition": "The energy of the saddle less that of the path's end.", "eV": {"r²SCAN+rVV10": 1.04, "CCSD(T) on a cluster": 1.21, "HSE06-D3(BJ)": 1.16, "rev-vdW-DF2": 1.05, "RPBE": 1.01, "ωB97M-V on a cluster": 1.18}, "agreement": "The slab's 3 methods with dispersion span 0.12 eV, or 12% of r²SCAN+rVV10's value.", "zero_point_term_to_add_eV": {"r²SCAN+rVV10": -0.17}}, {"quantity": "largest rise", "definition": "Each method's own largest rise from one state to a later one, between the reactants and the products, among the states that it calculated. In r²SCAN+rVV10 it's from the path's end to the products apart.", "eV": {"r²SCAN+rVV10": 0.58, "CCSD(T) on a cluster": 0.56, "HSE06-D3(BJ)": 0.58, "rev-vdW-DF2": 0.57, "RPBE": 0.24, "ωB97M-V on a cluster": 0.56}, "agreement": "The slab's 3 methods with dispersion span 0.01 eV, or 2% of r²SCAN+rVV10's value.", "zero_point_term_to_add_eV": {"r²SCAN+rVV10": -0.1}}, {"quantity": "adsorption energy", "definition": "The energy of the path's start less that of the reactants apart. It's negative where the gas binds, before it reacts. That state is only where the aimed path led, and no other place was searched.", "eV": {"r²SCAN+rVV10": -0.49, "CCSD(T) on a cluster": -0.46, "HSE06-D3(BJ)": -0.47, "rev-vdW-DF2": -0.46, "RPBE": -0.21, "ωB97M-V on a cluster": -0.47}, "agreement": "The slab's 3 methods with dispersion agree on the sign, and span 0.03 eV, or 6% of r²SCAN+rVV10's value. RPBE, without dispersion, has the same sign as r²SCAN+rVV10.", "zero_point_term_to_add_eV": {"r²SCAN+rVV10": 0.08}}, {"quantity": "reaction energy", "definition": "The energy of the products apart less that of the reactants apart. It's negative where the step releases energy. The surface after was relaxed from this path's end, and may not be in its lowest form.", "eV": {"r²SCAN+rVV10": -0.72, "CCSD(T) on a cluster": -0.68, "HSE06-D3(BJ)": -0.82, "rev-vdW-DF2": -0.87, "RPBE": -0.86, "ωB97M-V on a cluster": -0.71}, "agreement": "The slab's 3 methods with dispersion agree on the sign, and span 0.15 eV, or 21% of r²SCAN+rVV10's value. RPBE, without dispersion, has the same sign as r²SCAN+rVV10.", "zero_point_term_to_add_eV": {"r²SCAN+rVV10": 0.14}}, {"quantity": "reaction energy before anything leaves", "definition": "The energy of the path's end less that of the reactants apart.", "eV": {"r²SCAN+rVV10": -1.31, "CCSD(T) on a cluster": -1.24, "HSE06-D3(BJ)": -1.4, "rev-vdW-DF2": -1.44, "RPBE": -1.09, "ωB97M-V on a cluster": -1.27}, "agreement": "The slab's 3 methods with dispersion agree on the sign, and span 0.13 eV, or 10% of r²SCAN+rVV10's value. RPBE, without dispersion, has the same sign as r²SCAN+rVV10.", "zero_point_term_to_add_eV": {"r²SCAN+rVV10": 0.24}}, {"quantity": "desorption energy of what leaves", "definition": "The energy of the products apart less that of the path's end. It includes the surface's relaxation afterwards, and no barrier to it was searched for.", "eV": {"r²SCAN+rVV10": 0.58, "CCSD(T) on a cluster": 0.56, "HSE06-D3(BJ)": 0.58, "rev-vdW-DF2": 0.57, "RPBE": 0.24, "ωB97M-V on a cluster": 0.56}, "agreement": "The slab's 3 methods with dispersion agree on the sign, and span 0.01 eV, or 2% of r²SCAN+rVV10's value. RPBE, without dispersion, has the same sign as r²SCAN+rVV10.", "zero_point_term_to_add_eV": {"r²SCAN+rVV10": -0.1}}], "rate_constants": {"about": "log₁₀ of rates in s⁻¹ over one saddle at one site, by harmonic transition-state theory. Each takes its method's energies, and r²SCAN+rVV10's quantum vibrations of the atoms that the zero-point terms cover, with those under 50 cm⁻¹ raised to that. The spread is that of the methods with dispersion. It isn't the whole error, since tunnelling, other paths, anharmonic motion and the other atoms' entropy are left out. None is given where a barrier is too low for the theory, or from a molecule that the method binds by under 3kT. They haven't been checked against measurements, and aren't rates of growth or etching.", "tables": [{"of": "From the gas over the saddle. It's for a free site and an ideal gas at 1 Torr, and holds while adsorbed molecules mostly desorb again. None is given where they would mostly fill the site.", "rates": [{"celsius": 100, "log10_per_second": {"r²SCAN+rVV10": 4.7, "CCSD(T) on a cluster": 1.6, "HSE06-D3(BJ)": 4.5, "rev-vdW-DF2": null, "RPBE": 2.3, "ωB97M-V on a cluster": 2.4}}, {"celsius": 200, "log10_per_second": {"r²SCAN+rVV10": 4.1, "CCSD(T) on a cluster": 1.6, "HSE06-D3(BJ)": 3.9, "rev-vdW-DF2": null, "RPBE": 2.2, "ωB97M-V on a cluster": 2.3}}, {"celsius": 300, "log10_per_second": {"r²SCAN+rVV10": 3.7, "CCSD(T) on a cluster": 1.7, "HSE06-D3(BJ)": 3.6, "rev-vdW-DF2": 4.9, "RPBE": 2.2, "ωB97M-V on a cluster": 2.2}, "spread_in_decades": 3.2}, {"celsius": 400, "log10_per_second": {"r²SCAN+rVV10": 3.5, "CCSD(T) on a cluster": 1.8, "HSE06-D3(BJ)": 3.4, "rev-vdW-DF2": 4.5, "RPBE": 2.2, "ωB97M-V on a cluster": 2.2}, "spread_in_decades": 2.7}]}, {"of": "From the path's start over the saddle. The molecule can desorb instead, so this doesn't rank gases by how readily they react. Another stretch of the step rises by more than this barrier, so the whole step can be slower.", "rates": [{"celsius": 100, "log10_per_second": {"r²SCAN+rVV10": 8.6, "CCSD(T) on a cluster": 5.8, "HSE06-D3(BJ)": 8.6, "rev-vdW-DF2": 10.7, "RPBE": 9.9, "ωB97M-V on a cluster": 6.6}, "spread_in_decades": 4.9}, {"celsius": 200, "log10_per_second": {"r²SCAN+rVV10": 9.1, "CCSD(T) on a cluster": 6.9, "HSE06-D3(BJ)": 9.1, "rev-vdW-DF2": 10.8, "RPBE": 10.2, "ωB97M-V on a cluster": 7.5}, "spread_in_decades": 3.9}, {"celsius": 300, "log10_per_second": {"r²SCAN+rVV10": 9.5, "CCSD(T) on a cluster": 7.6, "HSE06-D3(BJ)": 9.5, "rev-vdW-DF2": 10.8, "RPBE": null, "ωB97M-V on a cluster": 8.1}, "spread_in_decades": 3.2}, {"celsius": 400, "log10_per_second": {"r²SCAN+rVV10": 9.7, "CCSD(T) on a cluster": 8.1, "HSE06-D3(BJ)": 9.7, "rev-vdW-DF2": 10.9, "RPBE": null, "ωB97M-V on a cluster": 8.6}, "spread_in_decades": 2.8}]}, {"of": "Backwards from the path's end over the saddle. The molecule can desorb instead, so this doesn't rank gases by how readily they react.", "rates": [{"celsius": 100, "log10_per_second": {"r²SCAN+rVV10": -0.1, "CCSD(T) on a cluster": -2.3, "HSE06-D3(BJ)": -1.6, "rev-vdW-DF2": -0.1, "RPBE": 0.5, "ωB97M-V on a cluster": -1.8}, "spread_in_decades": 2.2}, {"celsius": 200, "log10_per_second": {"r²SCAN+rVV10": 2.4, "CCSD(T) on a cluster": 0.7, "HSE06-D3(BJ)": 1.2, "rev-vdW-DF2": 2.4, "RPBE": 2.8, "ωB97M-V on a cluster": 1.0}, "spread_in_decades": 1.7}, {"celsius": 300, "log10_per_second": {"r²SCAN+rVV10": 4.0, "CCSD(T) on a cluster": 2.6, "HSE06-D3(BJ)": 3.0, "rev-vdW-DF2": 4.0, "RPBE": null, "ωB97M-V on a cluster": 2.9}, "spread_in_decades": 1.4}, {"celsius": 400, "log10_per_second": {"r²SCAN+rVV10": 5.2, "CCSD(T) on a cluster": 4.0, "HSE06-D3(BJ)": 4.3, "rev-vdW-DF2": 5.2, "RPBE": null, "ωB97M-V on a cluster": 4.2}, "spread_in_decades": 1.2}]}]}, "notes": ["A separate search over sites and conformers found no product of this equation alone that lies more than 0.05 eV below this path's.", "HSE06-D3(BJ)'s exact exchange is on VASP's coarser grid (PRECFOCK = Fast). "], "states": {"about": "All of these are r²SCAN+rVV10's, unless a key names another method. An atom's number is its place in the cell, and a bonded neighbour is any atom within about 1.3 times the sum of the covalent radii, which at a saddle can be a mere contact. Energies count from the surface before the step, with any arriving gas far away. An imaginary wavenumber is from DFT's curvature along a direction that the optimiser's model gave, so its size is roughly a lower limit. Stiff vibrations are the harmonic ones above 1300 cm⁻¹, of the atoms around the reacting bonds alone. An atom's moment is that within its Voronoi cell. A slab's gap and edges are those of the whole thin slab at its k-points, surface states and underside included, so they aren't the material's own. Where a molecule has no bound empty level, its LUMO is a state of its box. The dipole is the whole cell's, and is positive where its positive end is on top. Bader's charges are from VASP's smooth valence density, in basins that critic2 found, and in tests lay up to 0.23 e from those of our DFT code (about 6% of Si's, and 10% of H's). ", "in_order": [{"state": "the surface before the step", "is": "a minimum", "lengths_Å": {"Si112–H114": 1.48}, "stiff_vibrations_per_cm": [2197, 2235, 2248], "bonded_neighbours_Å": {"Si112": "H114 1.48, H115 1.48, H113 1.49, O98 1.63", "H114": "Si112 1.48"}, "bader_charges_e": {"Si112": 2.78, "H114": -0.64}, "gap_eV": {"r²SCAN+rVV10": 6.59, "HSE06-D3(BJ)": 7.51}, "band_edges_from_the_vacuum_eV": {"r²SCAN+rVV10": {"highest_filled": -8.12, "lowest_empty": -1.52}, "HSE06-D3(BJ)": {"highest_filled": -8.85, "lowest_empty": -1.34}}, "dipole_e_Å": 0.0}, {"state": "the arriving gas", "is": "a molecule of NH₂", "stiff_vibrations_per_cm": [1527, 3339, 3430], "bonded_neighbours_Å": {"N116": "H117 1.03, H118 1.03"}, "bader_charges_e": {"N116": -0.76}, "moments_muB": {"molecule": 1.0, "N116": 0.86}, "homo_lumo_gap_eV": {"r²SCAN+rVV10": 3.94, "HSE06-D3(BJ)": 5.16}}, {"state": "the path's start", "is": "a minimum", "energy_eV": -0.49, "lengths_Å": {"N116–H114": 3.71, "Si112–H114": 1.48}, "stiff_vibrations_per_cm": [1530, 2198, 2220, 2252, 3369, 3465], "bonded_neighbours_Å": {"Si112": "H114 1.48, H115 1.48, H113 1.48, O98 1.63", "H114": "Si112 1.48", "N116": "H118 1.02, H117 1.03"}, "bader_charges_e": {"Si112": 2.79, "H114": -0.64, "N116": -0.83, "sum over the atoms from the gas": 0.04}, "moments_muB": {"cell": 1.0, "N116": 0.85}, "gap_eV": {"r²SCAN+rVV10": 3.37, "HSE06-D3(BJ)": 4.65}, "dipole_e_Å": 0.28}, {"state": "the saddle", "is": "a saddle", "energy_eV": -0.26, "lengths_Å": {"N116–H114": 1.58, "Si112–H114": 1.57}, "angles_deg": {"Si112–H114–N116": 169}, "imaginary_wavenumber_per_cm": 407, "stiff_vibrations_per_cm": [1495, 2204, 2217, 3392, 3503], "bonded_neighbours_Å": {"Si112": "H115 1.48, H113 1.48, H114 1.57, O98 1.63", "H114": "Si112 1.57", "N116": "H117 1.02, H118 1.02"}, "bader_charges_e": {"Si112": 2.69, "H114": -0.44, "N116": -0.99}, "moments_muB": {"cell": 1.0, "N116": 0.61, "H114": 0.11}, "gap_eV": {"r²SCAN+rVV10": 2.48, "HSE06-D3(BJ)": 3.41}, "dipole_e_Å": 0.32}, {"state": "the path's end", "is": "a minimum", "energy_eV": -1.31, "lengths_Å": {"N116–H114": 1.02, "Si112–H114": 2.76}, "stiff_vibrations_per_cm": [1638, 1674, 2162, 2200, 3398, 3509, 3555], "bonded_neighbours_Å": {"Si112": "H115 1.49, H113 1.49, O98 1.64", "H114": "N116 1.02", "N116": "H117 1.01, H114 1.02, H118 1.02"}, "bader_charges_e": {"Si112": 2.1, "H114": 0.43, "N116": -1.3}, "moments_muB": {"cell": 1.0, "Si112": 0.63}, "gap_eV": {"r²SCAN+rVV10": 2.49, "HSE06-D3(BJ)": 3.03}, "dipole_e_Å": 0.23}, {"state": "the surface after the step", "is": "a minimum", "stiff_vibrations_per_cm": [2151, 2186], "bonded_neighbours_Å": {"Si112": "H113 1.49, H115 1.49, O98 1.64"}, "bader_charges_e": {"Si112": 2.1}, "moments_muB": {"cell": 1.0, "Si112": 0.71}, "gap_eV": {"r²SCAN+rVV10": 2.54, "HSE06-D3(BJ)": 3.08}, "band_edges_from_the_vacuum_eV": {"r²SCAN+rVV10": {"highest_filled": -5.58, "lowest_empty": -3.04}, "HSE06-D3(BJ)": {"highest_filled": -6.0, "lowest_empty": -2.92}}, "dipole_e_Å": -0.02}, {"state": "the leaving gas", "is": "a molecule of NH₃", "lengths_Å": {"N116–H114": 1.01}, "stiff_vibrations_per_cm": [1660, 1665, 3448, 3571, 3571], "bonded_neighbours_Å": {"H114": "N116 1.01", "N116": "H118 1.01, H117 1.01, H114 1.01"}, "bader_charges_e": {"H114": 0.41, "N116": -1.21}, "homo_lumo_gap_eV": {"r²SCAN+rVV10": 6.2, "HSE06-D3(BJ)": 6.75}}]}, "structures": {"about": "Positions in Å of the reacting groups and the atoms that hold them, with the vacuum along +z. The slab is periodic in its plane, so two bonded atoms may be printed a cell apart. The minima and saddles are r²SCAN+rVV10's.", "the path's start": "O98 1.28 11.27 13.83; Si112 1.71 11.31 15.40; H113 2.31 12.64 15.69; H114 2.66 10.24 15.74; H115 0.48 11.17 16.21; N116 6.37 10.06 15.72; H117 7.31 9.67 15.59; H118 5.91 9.45 16.40", "the saddle": "O98 1.31 11.23 13.85; Si112 1.62 11.07 15.44; H113 1.78 12.42 16.02; H114 2.96 10.30 15.69; H115 0.50 10.36 16.11; N116 4.44 9.81 15.96; H117 4.37 9.76 16.98; H118 4.30 8.86 15.60", "the path's end": "O98 1.22 11.27 13.82; Si112 0.45 11.32 15.27; H113 1.02 12.44 16.05; H114 2.64 9.70 15.70; H115 -1.02 11.50 15.08; N116 3.65 9.81 15.60; H117 4.04 9.80 16.53; H118 4.00 8.99 15.11"}, "notes_on_the_results": {"doubts": ["The radical takes a hydrogen bond from a surface OH at the path's start and at its top saddle. "]}, "run_times": ["search for the lowest product with the learned potential PET-MAD and D3(BJ), 2 runs (118 to 137 atoms): 499 to 790 s each on 16 vCPUs (AMD EPYC).", "first guesses at the step's saddles with the learned potential PET-MAD and D3(BJ) (137 atoms): 559 s on 16 vCPUs (AMD EPYC).", "relaxations with a learned potential, and not DFT (115 atoms): 38 s on one shared H100.", "checks of the proposed structures with the learned potential PET-MAD and D3(BJ) (137 atoms): 105 s on 8 vCPUs (AMD EPYC).", "single points of a molecule or a capped cluster in HSE06-D3(BJ), ωB97M-V, r²SCAN+rVV10, in a triple-zeta basis, in PySCF, 7 runs (3 to 9 atoms): 13 to 83 s each on 8 vCPUs (AMD EPYC, Intel Xeon).", "CCSD(T) of a molecule or a capped cluster in a triple-zeta basis, with MP2 in a quadruple-zeta one, in PySCF, 7 runs (3 to 9 atoms): 9 to 94 s each on 8 vCPUs (AMD EPYC, Intel Xeon)."]}